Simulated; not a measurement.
{"formula": "La4NiAu3", "space_group": "Pmm2", "property": "optical response and colour of a metal", "method": {"name": "r²SCAN", "program": "dft", "known_error": "In our tests on 21 metals, its reflectance near 633 nm missed the measured one by 4 percentage points in the median, but by 19 to 28 in copper, TiN and AuAl₂, and in an earlier test by 38 in VN."}, "notes": ["The spectrum is that of independent particles, without local fields or spin–orbit coupling. The free electrons' damping isn't calculated, but taken as 0.1 eV. The transitions between bands are smeared by 0.1 eV, and their lifetimes, which would smooth peaks and dips, are left out.", "A reflectance is a flat surface's at normal incidence, and the colour is that of its mirror reflection in daylight. They and ε are means over polarisations. The film is free-standing and has that mean ε, and the sunlight is AM1.5G. The sphere is far smaller than the wavelength, and a value for a range is a mean over photon energy.", "r²SCAN puts the filled d bands of Au too high, so any transitions from them begin too low, in a true metal by some tenths of an eV. r²SCAN misplaces the f levels of La, so the transitions from or to them are unreliable.", "The lowest plasmon is taken as the first energy at which ε₁ rises through zero with an ε₂ under 2, or under 5 if that zero is sharp. The strongest peak of energy loss can lie far higher. Over 8 eV ε₁ often grazes zero, so the plasmon can be many eV wide, and another zero could have counted. Its energy hasn't been tested against measurement."], "values": {"unscreened_plasma_energy_of_free_electrons_eV": 3.88, "least_unscreened_plasma_energy_over_polarisations_eV": 3.47, "polarisation_of_plasmon_and_onset": "along b", "lowest_plasmon_eV": 11.58, "interband_onset_eV": null, "reflectance_percent": {"450 nm": 48, "550 nm": 56, "633 nm": 60, "650 nm": 61}, "permittivity_at_633_nm": {"ε1": -7.1, "ε2": 14}, "interband_ε2": {"0.5 eV": 68, "0.75 eV": 40, "1 eV": 29, "1.25 eV": 25, "1.5 eV": 21, "2 eV": 13, "3 eV": 8.0, "5 eV": 5.6}, "plasmonic_quality_−ε1/ε2_at_633_nm": 0.5, "colour_CIELAB": {"L*": 79, "a*": 2, "b*": 7, "C*": 8}, "sunlight_absorbed_by_an_opaque_piece_percent": 39, "daylight_through_a_10_nm_film_percent": 35, "width_of_hyperbolic_range_eV": 0.0, "absorption_of_a_small_sphere_in_water_um2_per_um3": {"400 to 700 nm": 25, "700 to 1350 nm": 6.1}, "mean_interband_ε2_from_800_to_2500_nm": 33}, "structure": {"cell": {"a": 3.982, "b": 4.746, "c": 11.272}, "sites": [["La", "1a", 0, 0, 0], ["La", "1b", 0, 0.5, 0.2868], ["La", "1c", 0.5, 0, 0.5285], ["La", "1d", 0.5, 0.5, 0.7843], ["Ni", "1a", 0, 0, 0.7338], ["Au", "1b", 0, 0.5, 0.5702], ["Au", "1c", 0.5, 0, 0.2365], ["Au", "1d", 0.5, 0.5, 0.0625]], "relaxed_in": "r²SCAN", "starting_structure": "a calculated one from the Alexandria database"}, "ground_state": {"method": "r²SCAN", "program": "dft", "energy_above_hull_meV_per_atom": 20, "magnetic_order": "none"}, "notes_on_the_results": {"notes": ["The free electrons' plasma energy is 3.88 eV (3.9 along a, 4.2 along b and 3.5 along c). The plasmon is given for light polarised along b, where the crystal conducts best. That polarisation's ε₁ first rises through zero at 3.26 eV, but with an ε₂ of 6.5 that is too damped to count as a plasmon. The lowest zero that is sharp, or has little loss, is the plasmon at 11.58 eV.", "For light polarised along b, the ε₂ of the transitions between bands is already over 1 at 0.3 eV, the lowest energy that is looked at, so no onset is given. A clear window, in which it stays under 1 just above the plasmon, is looked for only where the plasmon lies under 5 eV.", "At 633 nm, by axis, ε is −9.9 + 14i along a, −3.0 + 13i along b and −8.4 + 16i along c. Depending on the polarisation, it reflects 65% along a, 52% along b and 63% along c, a contrast of 13 points.", "The absorption of a small sphere of it in water has no strong, clear peak between 0.5 and 5 eV, but rises to 60 μm² per μm³ by 5 eV. The sphere's plasmon needs ε₁ near −3.5 and a small ε₂.", "From 3.26 eV to 4.89 eV, ε₁ is negative for one polarisation and positive for another, and that is the widest of several such stretches. But to count as hyperbolic it has to be larger in size than ε₂ in both, and no such range is 0.05 eV wide. Within that stretch it comes nearest at 4.15 eV, where ε is 1.7 + 5.6i along a, 0.77 + 7.8i along b and −1.5 + 5.0i along c."]}, "run_times": {"this_property": ["r²SCAN single point with independent-particle optics (8 atoms, 288 k-points, 144-point k-mesh for the optics, 175 bands, k·p interpolation between the k-points): 2.9 min on 4 vCPUs (AMD EPYC)."]}}